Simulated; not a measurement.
{"formula": "Sr2RuN3", "space_group": "C2/c", "property": "band gap", "method": {"name": "HSE06, without phonons or spin–orbit coupling", "program": "dft", "known_error": "In our tests HSE06 closed several narrow gaps, of up to 0.3 eV, and an optical one of 0.75 eV. A zero can also be false where the real crystal has a lower symmetry."}, "notes": ["The calculation keeps the crystal's symmetry, so it could miss a gap that needs orbitals or charges to order, or atoms to pair."], "values": {"band_gap_eV": 0.0}, "structure": {"cell": {"a": 5.525, "b": 11.149, "c": 12.483, "beta": 94.31}, "sites": [["Sr", "8f", 0.2207, 0.2018, 0.3571], ["Sr", "8f", 0.238, 0.1072, 0.9258], ["Ru", "8f", 0.2303, 0.4965, 0.8322], ["N", "4e", 0, 0.0022, 0.25], ["N", "4e", 0, 0.3972, 0.25], ["N", "8f", 0.1982, 0.3376, 0.8685], ["N", "8f", 0.2501, 0.0948, 0.5439]], "relaxed_in": "r²SCAN", "starting_structure": "a calculated one from the Materials Project"}, "ground_state": {"method": "r²SCAN", "program": "dft", "energy_above_hull_meV_per_atom": 56, "band_gap_eV": 0.0, "magnetic_order": "none"}, "run_times": {"this_property": ["HSE06 single point with band energies (24 atoms, 48 k-points, bands at 13 k-points): 89 s on 16 vCPUs (Intel Xeon).", "HSE06 single point (24 atoms, 48 k-points): 55 s on 16 vCPUs (Intel Xeon).", "Together these used 38 vCPU-minutes."]}}